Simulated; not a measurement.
{"formula": "SrBiF6", "space_group": "R-3m", "property": "magnetic ground state among collinear orders", "method": {"name": "r²SCAN+rVV10", "program": "dft", "known_error": "On oxides and halides that come out as metals without a U in our tests, it told rightly whether a magnet has a net moment or is an antiferromagnet in 25 of 44, and gave moments to 32 of 38 that have no magnetic order. Its competing phases and elements may have used one too. Put on one zero, their energies agreed within 0.13 meV per atom in nine of ten, but about one magnetic run in fifty ended in another state."}, "notes": ["The moments are spins alone, and a site's is that within a sphere whose radius is about 0.4 of its atom's shortest bond.", "The values with spin–orbit coupling rest on a further run, with no atom moved and the spins started along c. All the others leave it out.", "The polarisation is averaged over about 0.1 eV.", "Without a U, r²SCAN+rVV10 can turn an insulating oxide or halide with moments into a metal.", "r²SCAN+rVV10 can give a metal moments that are too large, or that the real one lacks, and can choose the wrong order."], "caution": "Some of these results are doubtful; see the notes after them.", "structure": {"cell": {"a": 7.329, "c": 7.577}, "sites": [["Sr", "3a", 0, 0, 0], ["Bi", "3b", 0, 0, 0.5], ["F", "18h", 0.1259, 0.8741, 0.685]], "relaxed_in": "r²SCAN+rVV10", "starting_structure": "a calculated one from the Alexandria database"}, "values": {"magnetic_order": "ferromagnetic", "kind_of_order_is_decided_in_this_method": false, "net_moment_μB_per_formula_unit": 0.87, "magnetisation_T": 0.086, "site_moments_μB": {"Bi": 0.12, "F": 0.11}, "spin_polarisation_at_fermi_level_percent": 36, "with_spin_orbit": {"net_spin_moment_μB_per_formula_unit": 0.88}, "without_it_on_the_same_k_points": {"net_spin_moment_μB_per_formula_unit": 0.87}, "list_of_orders": [{"order": "parallel spins", "energy_meV_per_magnetic_atom": 0}, {"order": "no moments", "energy_meV_per_magnetic_atom": 4.6}]}, "ground_state": {"method": "r²SCAN+rVV10", "program": "dft", "energy_above_hull_meV_per_atom": 149}, "notes_on_the_results": {"notes": ["By their coarse meshes of k-points, the list's energies can be several meV off.", "The crystal's relaxation began in space group C2/m with 8 atoms in the primitive cell, and ended within 0.03 Å of the higher symmetry of space group R-3m.", "The crystal's strongest bonds, judged by their lengths, formed layers before its relaxation, and now form a three-dimensional network.", "The magnetic order is undecided, since no order with opposed spins was tried. The values are for parallel spins.", "This is the lowest state found from two collinear starts. The list's distances and energies, per Bi or F atom, are from rougher runs with fewer k-points, on the structure relaxed from parallel spins. With the two compared states relaxed and with the full k-points, the best other state lies 3.8 meV per Bi or F atom higher.", "It isn't a half-metal: the majority spin has a gap of 5.25 eV, but the Fermi level lies 0.13 eV below it.", "By the formula's charges, its Bi has a partly filled s shell, so in the real crystal those ions may split into two valences, and have no moments. In our tests the lowest forms of BaBiO₃, SrBiO₃ and BiO₂ had two Bi sites and no moments."]}}